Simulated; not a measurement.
{"material": "Cmcm BaCu₄S₃(010) on P4/nmm TmOI(001)", "family": "junctions of semiconductors and insulators", "design": {"substrate": "TmOI", "film": "BaCu4S3", "fit": 1}, "method": "One abrupt interface between two stoichiometric slabs in vacuum, at 0 K, with the film strained to the substrate. Indices are on the axes of each space group's standard setting. Each crystal was relaxed beforehand in r²SCAN+rVV10 in VASP. The learned potential PET-MAD ranked its faces and endings, and with D3 chose the arrangement, and but for magnetic metals and some other magnets set the film's thinning and inner displacements and each slab's far face, which DFT holds as they are. r²SCAN+rVV10 in our DFT code (PAW, 480 eV, dipole correction) relaxed up to 6 Å on each side of the interface, and the same atoms of each slab alone, for up to three pairs of endings. The values are those of the pair with the highest work of separation less the cost of its two cuts, which is the potential's less what the bare slabs gain in DFT. Band edges are those of the unstrained bulk crystals in HSE06, plus any spin–orbit shift from r²SCAN in VASP, lined up by the atoms' potentials in each slab's middle, and followed to the interface along any field there.", "check_against_measurements": {"summary": "The valence offsets were compared with published measurements on 103 pairs, whatever face was measured, and the conduction offsets on 40, many of them derived from measured gaps. They were 0.91 and 0.93 eV off (root mean square). Half of the valence offsets were within 0.38 eV, but 19 missed by over 1 eV, and the worst by 3.9 eV. Sorted afterwards, those with a face that is said to be made neutral by a partly filled plane, or with a warning of a field, did no better than predicting no change, and those with a gap of over 6 eV were about 1.2 eV off. The work and the dipole are unchecked. About a fifth of the library was added after this comparison: most of its magnets, ordered alloys and semimetals, every crystal of over 24 atoms, and those with Pr, Nd or a noble gas.", "properties": {"valence offset": {"bar": "missed, with a mean error in a change of 0.92 eV, against a bar of 0.35 and 1.76 for predicting no change", "least_change_taken_as_resolved": "0.95 eV"}, "conduction offset": {"bar": "missed, with a mean error in a change of 0.70 eV, against a bar of 0.35 and 1.42 for predicting no change", "least_change_taken_as_resolved": "0.95 eV"}}}, "known_limit": "Where our DFT code holds a lanthanide's 4f shell in the core, it uses pslibrary's PAW files with an added f projector. That projector was set by agreement with VASP, so a repeat in VASP isn't wholly independent. Our DFT code often warns that a k-mesh, which is shifted off Γ, lacks the crystal's symmetry. For 107 bulk crystals with that warning, the HSE06 gaps were within 0.1 eV of VASP's. Its effect on the slabs is untested.", "warnings": ["The 4f electrons of Tm are held in the core, as for a trivalent atom, by pslibrary's PAW files with an added f projector that was set by agreement with VASP.", "Nothing tests how far the two crystals would react in time, or whether this interface could be grown. Other faces, endings or oxygen contents can give very different values."], "caution": "Some of these results are doubtful; see the notes after them.", "substrate": {"formula": "TmOI", "space_group": "P4/nmm", "lattice_lengths_A": [3.853, 3.853, 9.14], "face": "(001)", "cells_in_the_ending": 1, "outer_planes_before_relaxing": "I, Tm at 1.9 Å, O₂ at 3.0 Å", "on_the_relaxed_bare_face": "each element's outermost atom lies at a depth of 0.0 Å for I, 1.9 Å for Tm and 3.0 Å for O", "hse06_gap_eV": 4.01, "r2scan_rvv10_gap_without_spin_orbit_coupling_eV": 3.72, "spin_orbit_coupling_included": true, "bare_ionisation_energy_eV": 6.48, "bare_electron_affinity_eV": 2.47}, "film": {"formula": "BaCu4S3", "space_group": "Cmcm", "lattice_lengths_A": [3.927, 14.27, 10.082], "face": "(010)", "cells_in_the_ending": 1, "outer_planes_before_relaxing": "Ba, S₂ at 1.5 Å, Cu₂ at 2.3 Å, S at 2.8 Å (the cut goes through a plane of Ba₂, and leaves it partly filled, with Ba)", "on_the_relaxed_bare_face": "each element's outermost atom lies at a depth of 0.0 Å for Ba, 0.6 Å for S and 1.5 Å for Cu", "note": "The lattice lengths are the unstrained crystal's, and the bare levels the strained film's.", "hse06_gap_eV": 0.87, "r2scan_rvv10_gap_without_spin_orbit_coupling_eV": 0.17, "spin_orbit_coupling_included": true, "bare_ionisation_energy_eV": 2.98, "bare_electron_affinity_eV": 2.11}, "fit": "2 cells of BaCu₄S₃(010) on 5 of TmOI(001), with [100] along [100], in 74.2 Å² and 188 atoms; the film is strained by −1.9% and −4.5% in the plane and +4.9% along its normal", "values": {"valence_offset_eV": 3.06, "conduction_offset_eV": -0.08, "work_of_separation_J_per_m2": 0.29, "shortest_distance_across_A": 3.75, "interface_dipole_eV": -0.44, "alignment": "between types I and II, as the two conduction edges are nearly level"}, "standard_errors": {}, "definitions": {"valence_offset_eV": "The film's valence edge less the substrate's.", "conduction_offset_eV": "The film's conduction edge less the substrate's.", "work_of_separation_J_per_m2": "The energy to part the interface into two relaxed slabs, with the film still strained.", "shortest_distance_across_A": "The shortest distance between an atom of the substrate and one of the film.", "interface_dipole_eV": "How far joining raises the film's levels against the substrate's, from where a common vacuum level puts them."}, "search": ["the learned potential PET-MAD, with D3's dispersion, relaxed 32 placings, and has a work of separation of 0.47 J/m² for this one", "TmOI ends, before relaxing and in one cell of its face, in I, Tm at 1.9 Å, O₂ at 3.0 Å", "BaCu₄S₃ ends, before relaxing and in one cell of its face, in Ba, S₂ at 1.5 Å, Cu₂ at 2.3 Å, S at 2.8 Å (the cut goes through a plane of Ba₂, and leaves it partly filled, with Ba)", "the potential has no spin, and was given Y in place of Tm"], "other_endings": [], "bonding": "shortest distance across 3.75 Å (Ba–I, the film's atom first); contacts within 1.17 times their covalent radii and 0.7 Å of both atoms' shortest: Ba–I 6.7 per nm² at 3.75–4.14 Å", "structure": {"cell_A": [[3.853, 0.0, 0.0], [0.0, 19.264, 0.0], [0.0, 0.0, 60.48]], "symbols": "I Tm O O Tm I I Tm O O Tm I I Tm O O Tm I I Tm O O Tm I I Tm O O Tm I I Tm O O Tm I I Tm O O Tm I I Tm O O Tm I I Tm O O Tm I I Tm O O Tm I Ba S S Cu Cu S Cu Cu Cu Cu S Cu Cu S S Ba Ba S S Cu Cu S Cu Cu Cu Cu S Cu Cu S S Ba Ba S S Cu Cu S Cu Cu Cu Cu S Cu Cu S S Ba Ba S S Cu Cu S Cu Cu Cu Cu S Cu Cu S S Ba Ba S S Cu Cu S Cu Cu Cu Cu S Cu Cu S S Ba Ba S S Cu Cu S Cu Cu Cu Cu S Cu Cu S S Ba Ba S S Cu Cu S Cu Cu Cu Cu S Cu Cu S S Ba Ba S S Cu Cu S Cu Cu Cu Cu S Cu Cu S S Ba", "substrate_atoms": 60, "positions_from_the_learned_potential_A": [[1.93, 19.26, 6.67], [0.0, 1.92, 8.59], [0.0, 19.26, 9.71], [1.93, 1.92, 9.71], [1.93, 0.0, 10.82], [0.0, 1.93, 12.71], [1.93, 0.0, 15.95], [0.0, 1.93, 17.84], [0.0, 0.0, 18.96], [1.93, 1.94, 18.98], [1.93, 0.01, 20.04], [0.01, 1.91, 22.04], [1.93, 3.85, 6.67], [0.0, 5.78, 8.59], [0.0, 3.85, 9.71], [1.93, 5.78, 9.71], [1.93, 3.85, 10.82], [0.0, 5.78, 12.71], [1.93, 3.85, 15.95], [0.0, 5.78, 17.82], [0.0, 3.86, 18.97], [1.93, 5.77, 18.94], [1.93, 3.87, 20.05], [0.01, 5.77, 22.03], [1.93, 7.7, 6.67], [0.0, 9.63, 8.59], [0.0, 7.7, 9.71], [1.93, 9.63, 9.71], [1.93, 7.71, 10.82], [0.0, 9.63, 12.71], [1.93, 7.71, 15.95], [3.85, 9.64, 17.86], [3.85, 7.7, 18.97], [1.92, 9.63, 19.01], [1.93, 7.67, 20.05], [3.81, 9.63, 22.03], [1.93, 11.56, 6.67], [0.0, 13.48, 8.59], [0.0, 11.56, 9.71], [1.93, 13.48, 9.71], [1.93, 11.56, 10.82], [0.0, 13.48, 12.71], [1.93, 11.56, 15.95], [3.85, 13.49, 17.82], [3.85, 11.57, 18.97], [1.93, 13.49, 18.94], [1.92, 11.6, 20.05], [0.01, 13.49, 22.03], [1.93, 15.41, 6.67], [0.0, 17.33, 8.59], [0.0, 15.41, 9.71], [1.93, 17.34, 9.71], [1.93, 15.41, 10.82], [0.0, 17.34, 12.71], [1.93, 15.41, 15.95], [0.0, 17.34, 17.84], [0.0, 15.41, 18.97], [1.93, 17.33, 18.98], [1.93, 15.4, 20.05], [3.85, 17.35, 22.04], [3.75, 14.42, 53.81], [1.83, 12.25, 53.13], [1.83, 16.6, 53.13], [3.75, 1.89, 52.22], [3.75, 17.31, 52.22], [3.75, 19.24, 51.13], [1.82, 15.64, 51.06], [1.83, 13.2, 51.06], [1.82, 18.02, 50.55], [1.83, 1.18, 50.55], [3.75, 14.42, 50.19], [3.75, 12.23, 49.42], [3.75, 16.61, 49.41], [1.83, 1.83, 48.42], [1.82, 17.38, 48.42], [1.82, 14.42, 47.11], [3.75, 19.24, 46.77], [3.75, 12.56, 45.46], [3.75, 16.28, 45.46], [1.82, 2.2, 44.57], [1.83, 17.01, 44.57], [1.82, 19.24, 44.02], [3.75, 15.61, 43.3], [3.75, 13.23, 43.29], [3.75, 18.05, 43.1], [3.75, 1.16, 43.1], [1.82, 14.42, 42.37], [1.83, 12.2, 41.82], [1.82, 16.64, 41.82], [3.75, 1.83, 40.94], [3.75, 17.38, 40.93], [3.75, 14.42, 39.62], [1.83, 19.24, 39.29], [1.82, 12.56, 37.97], [1.82, 16.28, 37.97], [3.75, 2.2, 37.08], [3.75, 17.01, 37.08], [3.75, 19.24, 36.54], [1.83, 15.61, 35.81], [1.82, 13.23, 35.81], [1.82, 18.05, 35.61], [1.83, 1.16, 35.61], [3.75, 14.42, 34.89], [3.75, 12.2, 34.34], [3.75, 16.64, 34.34], [1.83, 1.83, 33.45], [1.82, 17.38, 33.45], [1.82, 14.42, 32.14], [3.75, 19.24, 31.8], [3.75, 12.56, 30.49], [3.75, 16.28, 30.49], [1.83, 2.17, 29.55], [1.82, 17.03, 29.55], [1.82, 19.24, 28.87], [3.76, 15.64, 28.34], [3.75, 13.21, 28.35], [3.68, 18.05, 27.96], [3.8, 1.16, 27.93], [1.83, 14.44, 27.77], [1.83, 12.52, 26.67], [1.82, 16.39, 26.7], [3.75, 2.05, 25.87], [3.75, 17.17, 25.88], [1.82, 19.24, 24.82], [3.75, 4.79, 53.81], [1.83, 2.61, 53.13], [1.83, 6.96, 53.13], [3.75, 11.52, 52.22], [3.75, 7.68, 52.22], [3.75, 9.6, 51.13], [1.82, 6.0, 51.06], [1.83, 3.57, 51.06], [1.82, 8.39, 50.55], [1.83, 10.81, 50.55], [3.75, 4.79, 50.19], [3.75, 2.59, 49.42], [3.75, 6.98, 49.41], [1.83, 11.46, 48.42], [1.82, 7.75, 48.42], [1.82, 4.79, 47.11], [3.75, 9.61, 46.77], [3.75, 2.93, 45.46], [3.75, 6.65, 45.46], [1.82, 11.83, 44.57], [1.83, 7.38, 44.57], [1.82, 9.6, 44.02], [3.75, 5.98, 43.3], [3.75, 3.6, 43.29], [3.75, 8.42, 43.1], [3.75, 10.79, 43.1], [1.82, 4.79, 42.37], [1.83, 2.57, 41.82], [1.82, 7.01, 41.82], [3.75, 11.46, 40.94], [3.75, 7.75, 40.93], [3.75, 4.79, 39.62], [1.83, 9.61, 39.29], [1.82, 2.93, 37.97], [1.82, 6.65, 37.97], [3.75, 11.83, 37.08], [3.75, 7.38, 37.08], [3.75, 9.6, 36.54], [1.83, 5.98, 35.81], [1.82, 3.6, 35.81], [1.82, 8.42, 35.61], [1.83, 10.79, 35.61], [3.75, 4.79, 34.89], [3.75, 2.57, 34.34], [3.75, 7.01, 34.34], [1.83, 11.46, 33.45], [1.82, 7.75, 33.45], [1.82, 4.79, 32.14], [3.75, 9.61, 31.8], [3.75, 2.93, 30.49], [3.75, 6.65, 30.49], [1.83, 11.8, 29.53], [1.82, 7.41, 29.53], [1.84, 9.6, 28.78], [3.75, 5.98, 28.35], [3.75, 3.56, 28.34], [3.75, 8.39, 27.9], [3.78, 10.81, 27.9], [1.82, 4.76, 27.77], [1.82, 2.82, 26.68], [1.84, 6.68, 26.67], [3.76, 11.77, 25.84], [3.76, 7.43, 25.84], [1.84, 9.6, 25.07]], "relaxed_positions_A": [[1.93, 19.26, 6.67], [0.0, 1.92, 8.59], [0.0, 19.26, 9.71], [1.93, 1.92, 9.71], [1.93, 0.0, 10.82], [0.0, 1.93, 12.71], [1.93, 0.0, 15.95], [0.0, 1.93, 17.85], [-0.0, 0.0, 18.9], [1.93, 1.94, 18.91], [1.93, 0.0, 19.95], [0.0, 1.91, 21.88], [1.93, 3.85, 6.67], [0.0, 5.78, 8.59], [0.0, 3.85, 9.71], [1.93, 5.78, 9.71], [1.93, 3.85, 10.82], [0.0, 5.78, 12.71], [1.93, 3.85, 15.95], [-0.0, 5.78, 17.84], [0.0, 3.86, 18.91], [1.93, 5.78, 18.89], [1.93, 3.87, 19.97], [0.01, 5.78, 21.87], [1.93, 7.7, 6.67], [0.0, 9.63, 8.59], [0.0, 7.7, 9.71], [1.93, 9.63, 9.71], [1.93, 7.71, 10.82], [0.0, 9.63, 12.71], [1.93, 7.71, 15.95], [3.85, 9.63, 17.87], [3.85, 7.7, 18.91], [1.92, 9.63, 18.95], [1.92, 7.67, 19.97], [3.81, 9.63, 21.88], [1.93, 11.56, 6.67], [0.0, 13.48, 8.59], [0.0, 11.56, 9.71], [1.93, 13.48, 9.71], [1.93, 11.56, 10.82], [0.0, 13.48, 12.71], [1.93, 11.56, 15.95], [3.85, 13.49, 17.84], [3.85, 11.57, 18.91], [1.93, 13.49, 18.89], [1.92, 11.6, 19.97], [0.01, 13.49, 21.87], [1.93, 15.41, 6.67], [0.0, 17.33, 8.59], [0.0, 15.41, 9.71], [1.93, 17.34, 9.71], [1.93, 15.41, 10.82], [0.0, 17.34, 12.71], [1.93, 15.41, 15.95], [-0.0, 17.34, 17.85], [-0.0, 15.41, 18.91], [1.93, 17.33, 18.91], [1.93, 15.4, 19.97], [3.85, 17.35, 21.88], [3.76, 14.42, 53.77], [1.83, 12.24, 53.1], [1.83, 16.59, 53.1], [3.75, 1.89, 52.19], [3.76, 17.31, 52.19], [3.76, 19.23, 51.09], [1.83, 15.63, 51.03], [1.83, 13.2, 51.02], [1.83, 18.02, 50.52], [1.83, 1.18, 50.52], [3.76, 14.42, 50.16], [3.75, 12.22, 49.38], [3.75, 16.61, 49.38], [1.83, 1.83, 48.39], [1.83, 17.38, 48.39], [1.83, 14.42, 47.08], [3.76, 19.23, 46.74], [3.75, 12.56, 45.43], [3.75, 16.28, 45.43], [1.83, 2.2, 44.54], [1.83, 17.01, 44.54], [1.83, 19.23, 43.99], [3.76, 15.6, 43.27], [3.75, 13.23, 43.26], [3.75, 18.05, 43.07], [3.76, 1.16, 43.06], [1.83, 14.42, 42.34], [1.83, 12.2, 41.79], [1.83, 16.64, 41.79], [3.76, 1.83, 40.9], [3.75, 17.38, 40.9], [3.75, 14.42, 39.59], [1.83, 19.23, 39.25], [1.83, 12.56, 37.94], [1.83, 16.28, 37.94], [3.75, 2.2, 37.05], [3.76, 17.01, 37.05], [3.75, 19.23, 36.51], [1.83, 15.6, 35.78], [1.83, 13.23, 35.78], [1.83, 18.05, 35.58], [1.83, 1.16, 35.58], [3.75, 14.42, 34.85], [3.76, 12.2, 34.31], [3.75, 16.64, 34.3], [1.83, 1.83, 33.42], [1.83, 17.38, 33.41], [1.83, 14.42, 32.1], [3.76, 19.23, 31.77], [3.75, 12.56, 30.46], [3.75, 16.28, 30.46], [1.83, 2.15, 29.51], [1.83, 17.06, 29.51], [1.82, 19.23, 28.7], [3.76, 15.64, 28.32], [3.76, 13.21, 28.32], [3.71, 18.02, 27.84], [3.79, 1.18, 27.84], [1.83, 14.44, 27.76], [1.83, 12.56, 26.6], [1.83, 16.35, 26.64], [3.75, 2.12, 25.77], [3.76, 17.08, 25.77], [1.83, 19.23, 24.96], [3.76, 4.79, 53.77], [1.83, 2.61, 53.1], [1.83, 6.96, 53.1], [3.75, 11.52, 52.19], [3.76, 7.68, 52.19], [3.76, 9.6, 51.09], [1.83, 6.0, 51.03], [1.83, 3.57, 51.02], [1.83, 8.39, 50.52], [1.83, 10.81, 50.52], [3.76, 4.79, 50.16], [3.75, 2.59, 49.38], [3.75, 6.98, 49.38], [1.83, 11.46, 48.39], [1.83, 7.74, 48.39], [1.83, 4.79, 47.08], [3.76, 9.6, 46.74], [3.75, 2.93, 45.43], [3.75, 6.65, 45.43], [1.83, 11.83, 44.54], [1.83, 7.38, 44.54], [1.83, 9.6, 43.99], [3.76, 5.97, 43.27], [3.75, 3.6, 43.26], [3.75, 8.41, 43.07], [3.76, 10.79, 43.06], [1.83, 4.79, 42.34], [1.83, 2.57, 41.79], [1.83, 7.01, 41.79], [3.76, 11.46, 40.9], [3.75, 7.74, 40.9], [3.75, 4.79, 39.59], [1.83, 9.6, 39.25], [1.83, 2.93, 37.94], [1.83, 6.65, 37.94], [3.75, 11.83, 37.05], [3.76, 7.38, 37.05], [3.75, 9.6, 36.51], [1.83, 5.97, 35.78], [1.83, 3.6, 35.78], [1.83, 8.41, 35.58], [1.83, 10.79, 35.58], [3.75, 4.79, 34.85], [3.76, 2.57, 34.31], [3.75, 7.01, 34.3], [1.83, 11.46, 33.42], [1.83, 7.74, 33.41], [1.83, 4.79, 32.1], [3.76, 9.6, 31.77], [3.75, 2.93, 30.46], [3.75, 6.65, 30.46], [1.83, 11.79, 29.49], [1.83, 7.42, 29.49], [1.83, 9.6, 28.64], [3.75, 5.99, 28.32], [3.75, 3.56, 28.32], [3.76, 8.38, 27.82], [3.77, 10.82, 27.82], [1.83, 4.77, 27.77], [1.82, 2.86, 26.64], [1.83, 6.64, 26.61], [3.76, 11.81, 25.75], [3.76, 7.39, 25.75], [1.83, 9.6, 25.13]], "largest_force_eV_per_A": 0.022}, "notes_on_the_results": {"warnings": ["In the slab of TmOI, the elements' potentials have shifted from the bulk's by amounts that differ by 0.31 eV, and their mean places its edges.", "BaCu₄S₃'s bare levels, and so the dipole, are those of its partly filled plane, and may be far from a real surface's. So may the line-up, where the crystals hardly bond.", "The calculated cell of BaCu₄S₃ differs in shape from its measured one by over 5%, so the fit and the strains may not be the real crystal's."]}, "run_times": ["structure search with the learned potential PET-MAD and D3 (188 atoms): 204 s on 16 vCPUs (AMD EPYC).", "r²SCAN+rVV10 potentials and edges of a bulk crystal in our DFT code, 2 runs (6 to 16 atoms): 6 to 7 s each on 16 vCPUs (AMD EPYC).", "HSE06 band edges of a bulk crystal in our DFT code (6 atoms): 29 s on 16 vCPUs (AMD EPYC).", "HSE06 band edges of a bulk crystal in our DFT code (16 atoms): 11 s on 16 vCPUs (AMD EPYC).", "r²SCAN+rVV10 relaxation of a slab in our DFT code, 3 runs (60 to 188 atoms): 92 to 1,547 s each on 16 vCPUs (Intel Xeon).", "r²SCAN+rVV10 single point of a slab in our DFT code, 3 runs (60 to 188 atoms): 36 to 625 s each on 16 vCPUs (AMD EPYC, Intel Xeon)."]}